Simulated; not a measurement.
{"formula": "AlVMoO7", "space_group": "Pnma", "property": "band gap under pressure", "method": {"name": "r²SCAN, from cells of slightly less and more volume with the shape and atoms relaxed, at 0 K", "program": "dft", "known_error": "In our tests of r²SCAN on nine mostly stiff crystals without moments, the gap's dE/d ln V was on average 1.0 eV from the measured one and its dE/dP 7 meV per GPa, though a soft crystal's error per GPa can be many times that."}, "notes": ["The remaining notes are on the crystal's structure and ground state.", "In our tests on thirteen oxides of pentavalent V, the gap in r²SCAN was from 13% narrower than the measured one to 30% wider, and more often wider."], "caution": "Some of these results are doubtful; see the notes after them.", "values": {"gap_slope_with_pressure_meV_per_GPa": null, "gap_slope_with_log_volume_eV": null, "least_direct_gap_slope_with_log_volume_eV": null, "hydrostatic_bulk_modulus_GPa": 84.4}, "structure": {"cell": {"a": 12.788, "b": 5.372, "c": 8.171}, "sites": [["Al", "4c", 0.1123, 0.25, 0.2346], ["V", "4c", 0.0132, 0.25, 0.5695], ["Mo", "4c", 0.3555, 0.25, 0.454], ["O", "4c", 0.0921, 0.25, 0.7177], ["O", "4c", 0.2468, 0.25, 0.322], ["O", "4c", 0.4731, 0.25, 0.3423], ["O", "8d", 0.07, 0.0209, 0.4026], ["O", "8d", 0.1482, 0.008, 0.0848]], "relaxed_in": "r²SCAN", "starting_structure": "a measured one from the Crystallography Open Database"}, "ground_state": {"method": "r²SCAN", "program": "dft", "energy_above_hull_meV_per_atom": 0, "band_gap_eV": 2.61, "magnetic_order": "none"}, "notes_on_the_results": {"notes": ["With 2% less and more volume (steps of 0.02 in ln V), and the shape and atoms relaxed, the pressure changes by +1.71 and −1.66 GPa, which is a bulk modulus of 84.4 GPa. Each 1% of volume changes a by 0.17%, b by 0.22% and c by 0.61%.", "The r²SCAN gap changes by 0 meV when squeezed and by −9 meV when stretched. Those make no single slope. The squeezed side alone gives a dE/d ln V of 0.02 eV and the stretched side −0.46, and neither counts as a result.", "The least direct gap changes by −2 meV when squeezed and by −8 meV when stretched. Those make no single slope. The squeezed side alone gives a dE/d ln V of 0.12 eV and the stretched side −0.38, and neither counts as a result."]}, "run_times": {"this_property": ["r²SCAN relaxation in a fixed cell, 6 runs (40 atoms, 105 k-points): from 25 s (2 steps) to 63 s (6 steps) on 16 vCPUs (AMD EPYC), summing to 4.5 min.", "r²SCAN single point with band energies, 3 runs (40 atoms, 24 k-points, bands at 29 k-points): 15 to 25 s each on 16 vCPUs (AMD EPYC), summing to 56 s.", "Together these used 88 vCPU-minutes."]}}